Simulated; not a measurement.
{"material": "PdBe12", "space_group": "I4/mmm (139)", "method": "Plane-wave PAW DFT in our DFT code, on a perfect, fully ordered crystal, which may really be disordered, or stable only at another pressure or temperature. The main method, r²SCAN, relaxed it at 0 K within its space group, and searched its primitive cell for a lower electronic or magnetic state. Its Fermi surface is in r²SCAN, PBEsol, LAK (the meta-GGA of Lebeda, Aschebrock and Kümmel), HSE06 and r²SCAN with spin–orbit coupling, all from that structure and any moments, with no further search. Spin–orbit coupling is left out unless it's named. The interpolated bands were cut into sheets at a row of energies, for a thermal mean at 295 K, and Chambers's formula was summed over the electrons' semiclassical orbits on them, without magnetic breakdown. Except in any section on phonons, the scattering isn't calculated. Every state is assumed to have either the same mean free path λ or the same relaxation time, whose size then cancels from the weak-field Hall coefficient.", "definitions": "The Hall tensor R is that of E = (R B) × J, and is negative for electrons. Its mean is a third of its trace. The Hall density is 1/|eR|, from that mean, and counts the carriers only for a single round pocket. ρλ is the resistivity times an equal path, and its mean is that of the mean conductivity. The Hall mobility is the size of the mean R over the mean resistivity, so in an anisotropic metal it mixes directions. It's left out where the anisotropy is extreme, or puts it above the mobility for every choice of axes. The ballistic conductance is per area of the named plane. x lies along a, y in the plane of a and b, and z at right angles to both.", "tests": "Our tests, as shares of a Hall tensor's largest component (or of 0.5e-10 m³/C, if that is more), for assumed scattering: in the main method, finer meshes and sheets moved about 4,000 metals' tensors at 0 K by a median 0.3%, about one in 100 by over 10%, and the worst by 56%. Our own sum over the triangles stands in for the orbits where the usual sheets failed, where ρλ differs over tenfold between directions, or where the tensors at 0 and 295 K lie very far apart. In PBEsol, VASP with BoltzTraP2 repeated 131 cells of up to 8 atoms within a median 2.5% for equal paths and 5% for equal times, though a tenth were over about 20% off, and the worst 73%. The finer settings moved the mean transverse magnetoresistance at 100 T nm by a median 0.3% of itself and up to 20%, where it's over 0.001%. HSE06's k-mesh is twice as coarse as the others', and neither it nor the phonons' meshes were tested.", "lab_check": "Our Hall coefficients missed their lab check, which was fixed beforehand for equal paths. In 15 nonmagnetic compounds at room temperature, two of them silicides and none an aluminide, the main method's differed from the measured ones by a median 59%, with one sign wrong, and 5 of 14 elements' signs were wrong too. For equal times the compounds' differed by 57%, with no sign wrong. With the phonons' own scattering they differed by 39%, with no sign wrong, in the 14 that gave a value. Most of the measurements are of films or were read off figures, and three doubtful ones were left out. Other studies of three of our worst misses, which we looked for only afterwards, differ from those used by up to tenfold and lie nearer to ours, so these figures may overstate our errors up to twofold.", "series": ["The Be–Pd system: Hall coefficients", "Crystals in I4/mmm with 4+4+4 Be and 1 X in the primitive cell: Hall coefficients"], "doubts": ["Some of these results are doubtful; see the notes after them."], "with_the_phonons'_scattering": "Its phonons weren't calculated, so its stability is unchecked too.", "Hall_coefficient_at_295_K_for_assumed_scattering_1e-10_m3_C": {"r²SCAN": {"equal_mean_free_paths": {"field along a": 4.09, "field along c": -0.179, "mean": 2.67}, "equal_relaxation_times": {"field along a": 7.15, "field along c": 2.63, "mean": 5.64}}, "PBEsol": {"equal_mean_free_paths": {"field along a": 4.36, "field along c": 1.06, "mean": 3.26}, "equal_relaxation_times": {"field along a": 7.28, "field along c": 3.0, "mean": 5.85}}, "LAK": {"equal_mean_free_paths": {"field along a": 3.91, "field along c": -0.884, "mean": 2.31}, "equal_relaxation_times": {"field along a": 7.19, "field along c": 2.82, "mean": 5.73}}, "HSE06": {"equal_mean_free_paths": {"field along a": 4.1, "field along c": 3.34, "mean": 3.84}, "equal_relaxation_times": {"field along a": 7.31, "field along c": 4.28, "mean": 6.3}}, "r²SCAN with spin–orbit coupling": {"equal_mean_free_paths": {"field along a": 4.09, "field along c": 0.08, "mean": 2.75}, "equal_relaxation_times": {"field along a": 7.1, "field along c": 2.91, "mean": 5.7}}}, "its_mean_for_equal_paths": {"sign": "All 5 methods with a value have it positive, though they share that assumption.", "range_across_methods_1e-10_m3_C": 1.53, "as_percent_of_their_mean_size": 52.0}, "from_that_mean": {"r²SCAN": {"sign": "as of holes", "Hall_density_1e22_per_cm3": 2.34, "Hall_density_per_atom": 0.198, "Hall_mobility_for_each_nm_of_path_cm2_V_s": 1.29}, "PBEsol": {"sign": "as of holes", "Hall_density_1e22_per_cm3": 1.92, "Hall_density_per_atom": 0.162, "Hall_mobility_for_each_nm_of_path_cm2_V_s": 1.57}, "LAK": {"sign": "as of holes", "Hall_density_1e22_per_cm3": 2.7, "Hall_density_per_atom": 0.229, "Hall_mobility_for_each_nm_of_path_cm2_V_s": 1.1}, "HSE06": {"sign": "as of holes", "Hall_density_1e22_per_cm3": 1.62, "Hall_density_per_atom": 0.138, "Hall_mobility_for_each_nm_of_path_cm2_V_s": 1.75}, "r²SCAN with spin–orbit coupling": {"sign": "as of holes", "Hall_density_1e22_per_cm3": 2.27, "Hall_density_per_atom": 0.192, "Hall_mobility_for_each_nm_of_path_cm2_V_s": 1.32}}, "by_band_in_r²SCAN_for_equal_paths": {"about": "The bands near the Fermi level, upwards in energy, but for those with next to no part. Two that a screw axis sticks together on a face of the zone count as one.", "bands": [{"percent_of_the_conductivity": 3.0, "part_of_the_mean_Hall_coefficient_1e-10_m3_C": 1.08}, {"percent_of_the_conductivity": 56.1, "part_of_the_mean_Hall_coefficient_1e-10_m3_C": 5.93}, {"percent_of_the_conductivity": 33.8, "part_of_the_mean_Hall_coefficient_1e-10_m3_C": -3.15}, {"percent_of_the_conductivity": 7.2, "part_of_the_mean_Hall_coefficient_1e-10_m3_C": -1.2}]}, "magnetoresistance": {"about": "The rise of the resistivity in a field, in % and to no finer than 0.001, for equal paths. It depends only on the field times the path. A mean is over fields and currents along x, y and z. These values have no lab check.", "transverse_mean": {"r²SCAN": {"100 T nm": 1.5, "1000 T nm": 45.0}, "PBEsol": {"100 T nm": 1.4, "1000 T nm": 44.0}, "LAK": {"100 T nm": 1.5, "1000 T nm": 46.0}, "HSE06": {"100 T nm": 1.3, "1000 T nm": 44.0}, "r²SCAN with spin–orbit coupling": {"100 T nm": 1.4, "1000 T nm": 45.0}}, "longitudinal_mean": {"r²SCAN": {"100 T nm": 0.36, "1000 T nm": 8.2}, "PBEsol": {"100 T nm": 0.36, "1000 T nm": 8.6}, "LAK": {"100 T nm": 0.37, "1000 T nm": 7.8}, "HSE06": {"100 T nm": 0.31, "1000 T nm": 6.9}, "r²SCAN with spin–orbit coupling": {"100 T nm": 0.33, "1000 T nm": 7.9}}, "in_r²SCAN_at_100_T_nm": {"field along x": {"current along x": 0.43, "current along y": 1.7, "current along z": 0.76}, "field along y": {"current along x": 1.7, "current along y": 0.43, "current along z": 0.76}, "field along z": {"current along x": 1.9, "current along y": 1.9, "current along z": 0.21}}}, "Fermi_surface": {"r²SCAN": {"rho_lambda_1e-16_ohm_m2": {"along a": 24.6, "along c": 15.8, "mean": 20.7}, "mean_speed_1e5_m_s": 6.76, "ballistic_conductance_1e15_S_m2": {"(001)": 0.416, "(100)": 0.322, "(110)": 0.303, "(101)": 0.404, "(111)": 0.394}}, "PBEsol": {"rho_lambda_1e-16_ohm_m2": {"along a": 25.1, "along c": 15.4, "mean": 20.8}, "mean_speed_1e5_m_s": 6.3, "ballistic_conductance_1e15_S_m2": {"(001)": 0.422, "(100)": 0.318, "(110)": 0.3, "(101)": 0.408, "(111)": 0.396}}, "LAK": {"rho_lambda_1e-16_ohm_m2": {"along a": 24.9, "along c": 16.2, "mean": 21.1}, "mean_speed_1e5_m_s": 6.88, "ballistic_conductance_1e15_S_m2": {"(001)": 0.407, "(100)": 0.318, "(110)": 0.299, "(101)": 0.395, "(111)": 0.386}}, "HSE06": {"rho_lambda_1e-16_ohm_m2": {"along a": 26.1, "along c": 16.6, "mean": 21.9}, "mean_speed_1e5_m_s": 7.53, "ballistic_conductance_1e15_S_m2": {"(001)": 0.395, "(100)": 0.307, "(110)": 0.285, "(101)": 0.383, "(111)": 0.373}}, "r²SCAN with spin–orbit coupling": {"rho_lambda_1e-16_ohm_m2": {"along a": 24.9, "along c": 15.8, "mean": 20.9}, "mean_speed_1e5_m_s": 6.71, "ballistic_conductance_1e15_S_m2": {"(001)": 0.414, "(100)": 0.318, "(110)": 0.3, "(101)": 0.402, "(111)": 0.392}}}, "at_0_K": {"Hall_coefficient_1e-10_m3_C": {"r²SCAN": {"equal_mean_free_paths": {"field along a": 5.04, "field along c": 3.51, "mean": 4.53}, "equal_relaxation_times": {"field along a": 7.32, "field along c": 3.46, "mean": 6.04}}}, "largest_change_of_a_component_with_finer_meshes_and_sheets_in_r²SCAN": {"equal_mean_free_paths": {"1e-10_m3_C": 0.025, "percent_of_the_largest_component": 0.5}, "equal_relaxation_times": {"1e-10_m3_C": 0.008, "percent_of_the_largest_component": 0.1}}}, "copper_calculated_likewise": {"Hall_coefficient_at_295_K_1e-10_m3_C": {"with_the_phonons'_scattering": {"r²SCAN": -0.399, "PBEsol": -0.389, "RPBE": -0.477}, "equal_mean_free_paths": {"r²SCAN": -0.357, "PBEsol": -0.358, "LAK": -0.35, "HSE06": -0.375}, "equal_relaxation_times": {"r²SCAN": -0.452, "PBEsol": -0.453, "LAK": -0.444, "HSE06": -0.472}}, "transverse_magnetoresistance_at_100_T_nm_percent": {"r²SCAN": 0.027, "PBEsol": 0.027, "LAK": 0.027, "HSE06": 0.028}}, "structure_in_r²SCAN": {"conventional_cell": {"lengths_A": [7.2566, 7.2566, 4.1821], "angles_deg": [90.0, 90.0, 90.0]}, "primitive_vectors_A": [[-3.6283, 3.6283, 2.091], [3.6283, -3.6283, 2.091], [3.6283, 3.6283, -2.091]], "fractional_sites": [["Pd", 0.0, 0.0, 0.0], ["Be", 0.5, 0.5, 0.5], ["Be", 0.0, 0.0, 0.5], ["Be", 0.5, 0.0, 0.0], ["Be", 0.0, 0.5, 0.0], ["Be", 0.0, 0.3486, 0.3486], ["Be", 0.0, 0.6514, 0.6514], ["Be", 0.3486, 0.0, 0.3486], ["Be", 0.6514, 0.0, 0.6514], ["Be", 0.5, 0.2757, 0.7757], ["Be", 0.5, 0.7243, 0.2243], ["Be", 0.2757, 0.5, 0.7757], ["Be", 0.7243, 0.5, 0.2243]]}, "notes_on_the_results": {"doubts": ["For a field along at least one axis, the Hall coefficient's sign depends on the scattering.", "In r²SCAN its bands' parts of the mean Hall coefficient for equal paths nearly cancel, so unequal scattering could change even its sign."]}, "run_times": ["r²SCAN relaxation of the crystal, with a search for lower electronic states, in our DFT code (13 atoms): 459 s on 32 vCPUs (Intel Xeon).", "r²SCAN Fermi sheets at 295 K, with their orbits in a magnetic field, in our DFT code (13 atoms): 152 s on 16 vCPUs (Intel Xeon).", "r²SCAN Fermi sheets at 0 K, with their orbits in a magnetic field, in our DFT code, 2 runs (13 atoms): 16 to 39 s each on 16 vCPUs (AMD EPYC, Intel Xeon).", "PBEsol Fermi sheets at 295 K, with their orbits in a magnetic field, in our DFT code (13 atoms): 82 s on 16 vCPUs (Intel Xeon).", "LAK Fermi sheets at 295 K, with their orbits in a magnetic field, in our DFT code (13 atoms): 85 s on 16 vCPUs (Intel Xeon).", "HSE06 Fermi sheets at 295 K, with their orbits in a magnetic field, in our DFT code (13 atoms): 203 s on 16 vCPUs (Intel Xeon).", "r²SCAN with spin–orbit coupling Fermi sheets at 295 K, with their orbits in a magnetic field, in our DFT code (13 atoms): 192 s on 16 vCPUs (Intel Xeon)."]}